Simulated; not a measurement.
{"formula": "Sc3Au5", "space_group": "P4/mmm", "property": "Mössbauer parameters", "of": {"nucleus": "197Au"}, "method": {"name": "r²SCAN", "program": "dft", "known_error": "Those of linear gold(I) were 11 to 38% too small, and those of square-planar gold(III) up to 1.9 mm/s off, most of all where the measured one is near zero."}, "notes": ["Spin–orbit coupling is left out, which can move the gradients at and beside Au. In our tests it moved some heavy elements' by next to nothing, and Bi's in Bi₂Se₃ by over half.", "The line was fitted to shifts from −1.47 to +2.45 mm/s, so one outside that range may be further off."], "values": {"sites": {"Au1": {"isomer_shift_mm_per_s": null, "quadrupole_splitting_mm_per_s": -1.54, "Vzz_1e21_V_per_m2": -14.6, "asymmetry": 0, "Vzz_axis": "along c (towards a neighbouring Au)"}, "Au2": {"isomer_shift_mm_per_s": null, "quadrupole_splitting_mm_per_s": -1.22, "Vzz_1e21_V_per_m2": -11.5, "asymmetry": 0, "Vzz_axis": "along c (along its bonds to Au and Sc)"}, "Au3": {"isomer_shift_mm_per_s": null, "quadrupole_splitting_mm_per_s": -1.76, "Vzz_1e21_V_per_m2": -16.6, "asymmetry": 0, "Vzz_axis": "along c (along its bonds to Au and Sc)"}}}, "structure": {"cell": {"a": 3.523, "c": 11.988}, "sites": [["Sc", "1a", 0, 0, 0], ["Sc", "2h", 0.5, 0.5, 0.3631], ["Au", "1b", 0, 0, 0.5], ["Au", "2g", 0, 0, 0.2493], ["Au", "2h", 0.5, 0.5, 0.1198]], "relaxed_in": "r²SCAN", "starting_structure": "a calculated one, made by putting other elements into a structure from the Materials Project or the Crystallography Open Database and relaxing it with the learned potential PET-OMat"}, "ground_state": {"method": "r²SCAN", "program": "dft", "energy_above_hull_meV_per_atom": 9, "magnetic_order": "none"}, "notes_on_the_results": {"notes": ["The parameters are for atoms at rest. Velocities are for the γ ray of 77.3 keV. The splitting has the sign of eQVzz, for the ground level's tabulated quadrupole moment Q of +547 mb (Stone, IAEA, INDC(NDS)-0833, 2021). A site's number counts its element's sites in the structure's order.", "At Au1 the isomer shift comes out as +4.63 mm/s.", "At Au2 the isomer shift comes out as +4.77 mm/s.", "At Au3 the isomer shift comes out as +4.28 mm/s.", "By Löwdin's projections in the DFT code, Au1's d orbitals hold 9.62 electrons, and dxy + dx²−y² − (dxz + dyz)/2 − dz² is 0.00, with z along the axis of Vzz; Au2's d orbitals hold 9.63 electrons, and dxy + dx²−y² − (dxz + dyz)/2 − dz² is +0.02, with z along the axis of Vzz; Au3's d orbitals hold 9.64 electrons, and dxy + dx²−y² − (dxz + dyz)/2 − dz² is +0.03, with z along the axis of Vzz. These counts move charge from anions to cations, so they compare only between sites with like neighbours, and to about 0.03 electron. A positive imbalance makes Vzz more positive, but uneven p orbitals, which aren't counted, often outweigh it.", "The isomer shift is against a source in Pt, from the density at the nucleus by a straight line that is fitted to the measured shifts of 12 sites. It misses those by nearly a fifth of their range, so the shift isn't given as a value."]}, "run_times": {"this_property": ["r²SCAN single point with electric field gradients (8 atoms, 2,704 k-points): 1.8 min on 4 vCPUs (Intel Xeon).", "r²SCAN single point with electric field gradients on a coarser k-mesh as a check (8 atoms, 1,296 k-points): 22 s on 4 vCPUs (Intel Xeon).", "r²SCAN single point (8 atoms, 588 k-points): 26 s on 4 vCPUs (AMD EPYC).", "Together these used 10 vCPU-minutes."]}}